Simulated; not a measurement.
{"formula": "W2Ga3Al4", "space_group": "C2/m", "property": "electric field gradients and quadrupole couplings", "method": {"name": "r²SCAN", "program": "dft", "known_error": "In our tests on 74 crystals, 83 quadrupole couplings of various elements lay typically 10% from the measured ones, and within 25% four times in five, though small ones can be far off."}, "notes": ["The gradients are for atoms at rest. Vzz is the tensor's principal value of largest size. A coupling is the size of eQVzz/h, for the isotope's tabulated quadrupole moment Q (Stone, IAEA, INDC(NDS)-0833, 2021). A site's number counts its element's sites in the structure's order.", "Spin–orbit coupling is left out, which can move the gradients at and beside W. In our tests it moved some heavy elements' by next to nothing, and Bi's in Bi₂Se₃ by over half.", "We haven't compared a gradient at W with measurement, so the known error doesn't cover it."], "caution": "Some of these results are doubtful; see the notes after them.", "structure": {"cell": {"a": 9.186, "b": 3.639, "c": 8.677, "beta": 111.15}, "sites": [["W", "4i", 0.348, 0, 0.7908], ["Ga", "2a", 0, 0, 0], ["Ga", "4i", 0.3289, 0, 0.4532], ["Al", "4i", 0.0154, 0, 0.6721], ["Al", "4i", 0.3274, 0, 0.1116]], "relaxed_in": "r²SCAN", "starting_structure": "a calculated one from the Alexandria database"}, "values": {"sites": {"W": {"Vzz_1e21_V_per_m2": -28.3, "asymmetry": 0.43}, "Ga1": {"Vzz_1e21_V_per_m2": 13.8, "asymmetry": 0.09, "isotope": "69Ga", "quadrupole_coupling_size_MHz": 57.0, "highest_NQR_line_MHz": 28.6}, "Ga2": {"Vzz_1e21_V_per_m2": -4.57, "asymmetry": 0.87, "isotope": "69Ga", "quadrupole_coupling_size_MHz": 18.9, "highest_NQR_line_MHz": 10.6}, "Al1": {"Vzz_1e21_V_per_m2": -1.19, "asymmetry": 0.41, "Vzz_axis": "at 70° to its shortest bond (to Al)", "isotope": "27Al", "quadrupole_coupling_size_MHz": 4.23, "highest_NQR_line_MHz": 1.23}, "Al2": {"Vzz_1e21_V_per_m2": -0.73, "asymmetry": 0.51, "Vzz_axis": "towards a neighbouring W", "isotope": "27Al", "quadrupole_coupling_size_MHz": 2.59, "highest_NQR_line_MHz": 0.742}}}, "ground_state": {"method": "r²SCAN", "program": "dft", "energy_above_hull_meV_per_atom": 98, "magnetic_order": "none"}, "notes_on_the_results": {"notes": ["By Löwdin's projections, Al1's p orbital along the axis of Vzz holds 0.75 electrons, and the two across it 0.66 each on average; Al2's p orbital along the axis of Vzz holds 0.76 electrons, and the two across it 0.71 each on average. These counts move charge from anions to cations, so they compare only between sites with like neighbours, and to about 0.03 electron. In our tests an imbalance of under 0.2 electron followed the gradient poorly.", "At W, Ga1 and Ga2, a coarser mesh of k-points may change the gradient by up to a quarter, or by 0.04 × 10²¹ V/m² where it is small.", "Where the asymmetry is near 1, Vzz's sign and axis say little."]}, "run_times": {"this_property": ["r²SCAN single point with electric field gradients, 2 runs (9 atoms): 15 s (3,000 k-points) and 19 s (1,512 k-points) on 16 vCPUs.", "r²SCAN single point (9 atoms, 675 k-points): 21 s on 16 vCPUs (Intel Xeon).", "Together these used 15 vCPU-minutes."]}}